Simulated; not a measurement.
{"formula": "Co3Al", "space_group": "Fm-3m", "property": "band gap", "method": {"name": "HSE06, without phonons or spin–orbit coupling", "program": "dft", "known_error": "In our tests HSE06 closed several narrow gaps, of up to 0.3 eV, and an optical one of 0.75 eV. A zero can also be false where the real crystal has a lower symmetry."}, "notes": ["The remaining notes are on the crystal's structure and ground state.", "r²SCAN puts the magnetic metals Cr, Fe and Co too low in energy beside many of their compounds, so one that has been made can seem unstable, most of all where that element is among its competing phases.", "r²SCAN can give a metal moments that are too large, or that the real one lacks, and can choose the wrong order."], "caution": "The crystal's structure or ground state is in some doubt; see the notes after the results.", "values": {"band_gap_eV": 0.0}, "structure": {"cell": {"a": 5.656}, "sites": [["Co", "4a", 0, 0, 0], ["Co", "8c", 0.25, 0.25, 0.25], ["Al", "4b", 0.5, 0.5, 0.5]], "relaxed_in": "r²SCAN", "starting_structure": "a calculated one from the Alexandria database"}, "ground_state": {"method": "r²SCAN", "program": "dft", "energy_above_hull_meV_per_atom": 43, "band_gap_eV": 0.0, "magnetic_order": "ferromagnetic"}, "notes_on_the_results": {"notes": ["Neither spin has a gap at the Fermi level in HSE06.", "The remaining notes are on the crystal's structure and ground state.", "Learned potentials relaxed some other structures of this formula and put them higher, and DFT didn't calculate them, so one may still be lower."]}, "run_times": {"this_property": ["HSE06 single point with band energies (4 atoms, 7×7×7 k-mesh, bands at 10 k-points, spin-polarised): 1.9 min on 16 vCPUs (AMD EPYC).", "HSE06 single point (4 atoms, 7×7×7 k-mesh, spin-polarised): 22 s on 16 vCPUs (AMD EPYC).", "Together these used 37 vCPU-minutes."]}}